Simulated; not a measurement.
{"formula": "Ba2InGa2Sb4", "space_group": "C2/m", "property": "relaxed structure and formation energy", "method": {"name": "r²SCAN+rVV10", "program": "dft"}, "notes": ["A learned potential took the relaxation's first steps, and DFT finished it. No distortion of lower symmetry was looked for, except any that an order of spins or orbitals brings, so the crystal may be unstable against one.", "The values with spin–orbit coupling rest on a further run, with no atom moved. All the others leave it out.", "The hull is built from a list of measured and predicted phases of these elements, in the same method. Most of those were relaxed by a learned potential and then loosely by DFT, which in a few left the potential's cell as it was.", "The states at the Fermi level are averaged over about 0.1 eV.", "A label such as Sb1 counts that element's sites, in the structure's order.", "Our list of phases has no other structure of this formula, so none was compared."], "values": {"formation_energy_eV_per_atom": -0.648, "energy_above_hull_meV_per_atom": 55, "cohesive_energy_eV_per_atom": 3.35, "band_gap_eV": 0.0, "states_at_fermi_level_per_eV_per_atom": 0.19, "unenhanced_sommerfeld_coefficient_mJ_per_K2_per_mol_of_atoms": 0.45, "density_g_per_cm3": 6.12, "volume_Å3_per_atom": 30.65, "magnetic_order": "none", "formation_energy_with_spin_orbit_eV_per_atom": -0.649, "band_gap_with_spin_orbit_eV": 0.0, "states_at_fermi_level_with_spin_orbit_per_eV_per_atom": 0.19, "dimensions_of_bonding": 3, "is_polar": false, "nearest_neighbours_Å": {"Ga–Sb": 2.71, "In–Sb": 3.14, "Ba–Ga": 3.51}, "neighbours": {"Ba": "3 Ga (1 at 3.51 and 2 at 3.59 Å), 8 Sb at 3.53 to 3.79 Å and 1 In at 3.93 Å", "In": "6 Sb (2 at 3.14 and 4 at 3.17 Å), 4 Ga at 3.82 Å and 2 Ba at 3.93 Å", "Ga": "4 Sb (1 at 2.71, 2 at 2.78 and 1 at 2.82 Å) and 3 Ba (1 at 3.51 and 2 at 3.59 Å)", "Sb1": "3 Ga (2 at 2.78 and 1 at 2.82 Å), 1 In at 3.14 Å and 3 Ba (1 at 3.53 and 2 at 3.60 Å) [1 more Ba at 3.79 Å]", "Sb2": "1 Ga at 2.71 Å, 1 Sb at 3.14 Å, 2 In at 3.17 Å and 4 Ba (2 at 3.56 and 2 at 3.79 Å)"}, "shortest_distances_of_other_pairs_Å": {"Ga–Ga": 3.69}, "lowest_mixture_of_other_formulas": [{"formula": "Ba5In4Sb6", "space_group": "Pmmn", "share_of_atoms": 0.417, "formation_energy_eV_per_atom": -0.953, "structure_is_from": "the Materials Project"}, {"formula": "BaGa2Sb2", "space_group": "Pnma", "share_of_atoms": 0.278, "formation_energy_eV_per_atom": -0.664, "structure_is_from": "the Materials Project"}, {"formula": "GaSb", "space_group": "F-43m", "share_of_atoms": 0.222, "formation_energy_eV_per_atom": -0.206, "structure_is_from": "the Materials Project"}, {"formula": "BaSb2", "space_group": "P2_1/m", "share_of_atoms": 0.083, "formation_energy_eV_per_atom": -0.903, "structure_is_from": "the Materials Project"}], "energy_above_that_mixture_meV_per_atom": 55}, "structure": {"cell": {"a": 16.982, "b": 4.987, "c": 7.067, "beta": 112.79}, "sites": [["Ba", "4i", 0.1394, 0, 0.5919], ["In", "2a", 0, 0, 0], ["Ga", "4i", 0.3333, 0, 0.0217], ["Sb", "4i", 0.2002, 0, 0.167], ["Sb", "4i", 0.5, 0, 0.278]], "relaxed_in": "r²SCAN+rVV10", "before_relaxation": {"source": "a calculated one from the Alexandria database", "space_group": "C2/m", "cell": {"a": 17.323, "b": 5.049, "c": 7.171, "beta": 112.87}, "sites": [["Ba", "4i", 0.1387, 0, 0.5907], ["In", "2a", 0, 0, 0], ["Ga", "4i", 0.3323, 0, 0.0212], ["Sb", "4i", 0.2007, 0, 0.1674], ["Sb", "4i", 0.4992, 0, 0.2822]]}}, "notes_on_the_results": {"notes": ["The formation energy is relative to bcc Ba, fcc In, α-Ga and rhombohedral Sb.", "No moments survive from a start with parallel spins."], "on_the_method": {"known_error": "On compounds with a large volume per atom in our tests, it missed measured formation enthalpies by 0.06 eV per atom and volumes by 1.7% on average. Its competing phases and elements may have used any of our builds. Put on one zero, their energies agreed within 0.13 meV per atom in nine of ten, but about one magnetic run in fifty ended in another state."}}, "run_times": {"relaxation_and_ground_state": ["The learned potential PET-MAD, first guess at the structure, which DFT may not use (9 atoms): 14 s on 4 vCPUs (AMD EPYC).", "r²SCAN+rVV10 single point, 2 runs (9 atoms): 10 s (135 k-points, light settings) and 22 s (48 k-points, spin-polarised) on 4 vCPUs (AMD EPYC).", "r²SCAN+rVV10 single point, 2 runs (9 atoms): 7 s (135 k-points, spin-polarised, light settings) and 11 s (320 k-points) on 16 vCPUs (AMD EPYC).", "r²SCAN+rVV10 relaxation (9 atoms, 135 k-points, 7 steps): 17 s on 16 vCPUs (AMD EPYC).", "r²SCAN+rVV10 single point with band energies (9 atoms, 200 k-points, bands at 282 k-points): 15 s on 16 vCPUs (AMD EPYC).", "r²SCAN+rVV10 single point with density of states (9 atoms, 72 k-points, 576-point k-mesh for the density of states): 9 s on 16 vCPUs (AMD EPYC).", "r²SCAN+rVV10+SOC single point with density of states (9 atoms, 72 k-points, 576-point k-mesh for the density of states): 48 s on 16 vCPUs (AMD EPYC).", "Together these used 32 vCPU-minutes."]}}